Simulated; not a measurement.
{"formula": "Ba2CaH6", "space_group": "P-3m1", "property": "electric field gradients and quadrupole couplings", "method": {"name": "r²SCAN", "program": "dft", "known_error": "In our tests on 74 crystals, 83 quadrupole couplings of various elements lay typically 10% from the measured ones, and within 25% four times in five, though small ones can be far off."}, "notes": ["The gradients are for atoms at rest. Vzz is the tensor's principal value of largest size. A coupling is the size of eQVzz/h, for the isotope's tabulated quadrupole moment Q (Stone, IAEA, INDC(NDS)-0833, 2021).", "Our tests had no ²H.", "The remaining notes are on the crystal's structure and ground state.", "The gap in r²SCAN is typically 20 to 30% too narrow, by our tests."], "values": {"sites": {"Ba": {"Vzz_1e21_V_per_m2": -13.0, "asymmetry": 0.0, "Vzz_axis": "along c", "isotope": "137Ba", "quadrupole_coupling_size_MHz": 74.2, "highest_NQR_line_MHz": 37.1}, "Ca": {"Vzz_1e21_V_per_m2": 2.84, "asymmetry": 0.0, "isotope": "43Ca", "quadrupole_coupling_size_MHz": 2.8, "highest_NQR_line_MHz": 0.601}, "H": {"Vzz_1e21_V_per_m2": 0.25, "asymmetry": 0.23, "isotope": "2H", "quadrupole_coupling_size_MHz": 0.017, "highest_NQR_line_MHz": 0.014}}}, "structure": {"cell": {"a": 6.181, "c": 4.396}, "sites": [["Ba", "2d", "1/3", "2/3", 0.2695], ["Ca", "1a", 0, 0, 0], ["H", "6i", 0.1839, 0.8161, 0.7624]], "relaxed_in": "r²SCAN", "starting_structure": "a guess, made by putting other elements into another crystal's structure, and relaxing or resizing it with learned potentials"}, "ground_state": {"method": "r²SCAN", "program": "dft", "energy_above_hull_meV_per_atom": 46, "magnetic_order": "none"}, "run_times": {"this_property": ["r²SCAN single point with electric field gradients (9 atoms, 252 k-points): 7 s on 4 vCPUs (Intel Xeon)."]}}